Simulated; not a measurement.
{"formula": "LaAu2InAl", "space_group": "P4/nmm", "property": "orbital make-up of the electronic states", "method": {"name": "r²SCAN, with Löwdin's projections of the states", "program": "our DFT code", "known_error": "In our tests on 61 crystals, our DFT code and VASP agreed within 0.05 eV on a centre and 1 point on a share nine times in ten, but another choice of orbitals often changes a share by 10 to 60% of itself, and typically moves a centre by 0.1 eV, or by 0.3 for an early metal's d and 0.7 for a metal's p."}, "notes": ["Our DFT code projects the states on free atoms' orbitals, made orthogonal by Löwdin's method, and our own script averages over energy, so counts and shares are approximate.", "A shell's centre is the mean energy of the middle 80% of its filled states, over all its element's atoms, and its marks are the means around their 10% and 90% points. Its count includes its share of the bonds, so a formally empty shell has one too.", "Energies are from the Fermi level, and states are counted down to −12 eV, or −17 for La 5d, In 5s, In 5p and Al 3p. A shell may have gaps between its marks, so its centre is a mean and needn't be a level. Weight in a distant band can pull a mark far out, and the centre too.", "Densities of states are of both spins, and are converged to about 5%, except beside narrow peaks and in dips. Those at the Fermi level are averaged over about 0.1 eV, so beside a steep edge they take in its tail.", "The rest of the states lies in shells that aren't named, such as most elements' outer s, or in no orbital, as between the atoms. Most metals' empty p shells aren't projected on, so their neighbours' counts and shares take in part of that weight.", "The d shell of La is wide enough to take in part of the neighbours' states, so its weight in the filled states and at the Fermi level can be too high.", "The f shell of La is empty in the free atom, so its count is mixed in from other states, and its weight in the filled states and at the Fermi level depends much on the projection.", "These states are calculated without spin–orbit coupling, which would split Au 5d and In 5p."], "values": {"filled_shells": {"La 5d": {"electrons_per_atom": 2.1, "centre_eV": -2.29, "lower_mark_eV": -6.4, "upper_mark_eV": -0.2}, "La 4f": {"electrons_per_atom": 0.1, "centre_eV": -1.89, "lower_mark_eV": -5.4, "upper_mark_eV": -0.2}, "Au 5d": {"electrons_per_atom": 9.6, "centre_eV": -5.14, "lower_mark_eV": -6.2, "upper_mark_eV": -4.0}, "In 5s": {"electrons_per_atom": 1.2, "centre_eV": -5.68, "lower_mark_eV": -8.7, "upper_mark_eV": -1.8}, "In 5p": {"electrons_per_atom": 2.2, "centre_eV": -2.96, "lower_mark_eV": -7.2, "upper_mark_eV": -0.4}, "Al 3p": {"electrons_per_atom": 2.4, "centre_eV": -2.97, "lower_mark_eV": -6.4, "upper_mark_eV": -0.4}}, "states_at_the_fermi_level_per_eV_per_atom": 0.58, "mean_states_per_eV_per_atom_in_ranges_from_the_fermi_level": {"−1.5 to 0 eV": 0.52, "−0.3 to 0 eV": 0.55, "0 to 0.3 eV": 0.52, "0 to 1.5 eV": 0.4}, "shares_at_the_fermi_level_percent": {"La 5d": 39, "Al 3p": 22, "In 5p": 14, "Au 5d": 8, "La 4f": 4, "In 5s": 1, "the rest": 12}, "states_at_the_fermi_level_per_eV_per_atom_of_its_element": {"La 5d": 1.13, "La 4f": 0.11, "Au 5d": 0.12, "In 5s": 0.032, "In 5p": 0.42, "Al 3p": 0.64}}, "structure": {"origin_choice": 2, "cell": {"a": 4.509, "c": 10.985}, "sites": [["La", "2c", 0.25, 0.25, 0.2377], ["Au", "2a", 0.75, 0.25, 0], ["Au", "2c", 0.25, 0.25, 0.6566], ["In", "2b", 0.75, 0.25, 0.5], ["Al", "2c", 0.25, 0.25, 0.883]], "relaxed_in": "r²SCAN", "starting_structure": "a calculated one from the Open Quantum Materials Database"}, "ground_state": {"method": "r²SCAN", "program": "our DFT code", "energy_above_hull_meV_per_atom": 0, "magnetic_order": "none"}, "notes_on_the_results": {"notes": ["Within 1.5 eV of the Fermi level the density of states, per eV and atom and averaged over about 0.1 eV, is highest (0.68) at −0.60 eV. It stays above half of that from −1.83 to +0.97 eV, which reaches beyond those 1.5 eV. Within 1.5 eV of the Fermi level it is lowest (0.30) at the upper end of that range."]}, "run_times": {"this_property": ["Our DFT code, r²SCAN single point with density of states (10 atoms, 256 k-points, 1,350-point k-mesh for the density of states): 21 s on 16 vCPUs (AMD EPYC)."]}}